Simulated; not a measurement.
{"formula": "Ca3GaAs3", "space_group": "Pnma", "property": "infrared spectrum", "method": {"name": "r²SCAN, from the harmonic vibrations at Γ and the Born charges", "program": "dft", "known_error": "In our tests of r²SCAN on 200 measured infrared and Raman lines of 41 crystals, half of the frequencies were within 1.6% and nine in ten within 7%, soft ones worst, but no intensity was compared with a measurement."}, "notes": ["By symmetry, the optical modes are 14Ag + 7B1g + 14B2g + 7B3g, seen in Raman spectra alone; 13B1u + 6B2u + 13B3u, seen in infrared spectra alone; and 7Au, seen in neither.", "Only a few kinds of bond are examined in naming a mode's motion, so it may also stretch others.", "The lines are at their harmonic, transverse frequencies. Stability away from Γ wasn't calculated. Intensities are areas, averaged over directions and for a mole of the formula as it's written. A relative one has the largest as 100, and is null where symmetry forbids the line. Brackets give the direction of the field that is absorbed. Only the main shares of the kinetic energy are given."], "structure": {"cell": {"a": 12.216, "b": 4.192, "c": 13.42}, "sites": [["Ca", "4c", 0.0647, 0.25, 0.1084], ["Ca", "4c", 0.2733, 0.25, 0.2847], ["Ca", "4c", 0.3526, 0.25, 0.9991], ["Ga", "4c", 0.0625, 0.25, 0.7025], ["As", "4c", 0.0421, 0.25, 0.3506], ["As", "4c", 0.1057, 0.25, 0.8864], ["As", "4c", 0.2483, 0.25, 0.6225]], "relaxed_in": "r²SCAN", "starting_structure": "a calculated one from the Materials Project"}, "values": {"infrared_active_lines": 32, "strongest_line_cm-1": 182, "its_intensity_km_per_mol": 702, "total_intensity_km_per_mol": 2553, "highest_polar_longitudinal_frequency_cm-1": 267, "lines": [{"frequency_cm-1": 51, "symmetry": "Ag", "relative_intensity": null, "raman_active": true, "kinetic_energy": "As 57%, Ca 24%, Ga 18%"}, {"frequency_cm-1": 54, "symmetry": "B1g", "relative_intensity": null, "raman_active": true, "kinetic_energy": "As 57%, Ca 24%, Ga 19%"}, {"frequency_cm-1": 59, "symmetry": "Au", "relative_intensity": null, "raman_active": false, "kinetic_energy": "As 53%, Ga 24%, Ca 23%"}, {"frequency_cm-1": 63, "symmetry": "B3g", "relative_intensity": null, "raman_active": true, "kinetic_energy": "As 51%, Ga 24%, Ca 24%"}, {"frequency_cm-1": 63, "symmetry": "B3u (∥ a)", "relative_intensity": 2, "raman_active": false, "kinetic_energy": "As 58%, Ca 42%"}, {"frequency_cm-1": 68, "symmetry": "B3u (∥ a)", "relative_intensity": 2, "raman_active": false, "kinetic_energy": "As 57%, Ga 28%, Ca 16%"}, {"frequency_cm-1": 72, "symmetry": "B1u (∥ c)", "relative_intensity": 0, "raman_active": false, "kinetic_energy": "Ca 49%, As 45%"}, {"frequency_cm-1": 77, "symmetry": "Ag", "relative_intensity": null, "raman_active": true, "kinetic_energy": "As 52%, Ca 33%"}, {"frequency_cm-1": 78, "symmetry": "B2g", "relative_intensity": null, "raman_active": true, "kinetic_energy": "As 67%, Ca 27%"}, {"frequency_cm-1": 82, "symmetry": "Au", "relative_intensity": null, "raman_active": false, "kinetic_energy": "As 56%, Ca 40%"}, {"frequency_cm-1": 84, "symmetry": "Ag", "relative_intensity": null, "raman_active": true, "kinetic_energy": "As 73%, Ga 20%"}, {"frequency_cm-1": 84, "symmetry": "B2g", "relative_intensity": null, "raman_active": true, "kinetic_energy": "As 56%, Ga 35%"}, {"frequency_cm-1": 89, "symmetry": "B1u (∥ c)", "relative_intensity": 3, "raman_active": false, "kinetic_energy": "As 53%, Ga 27%, Ca 21%"}, {"frequency_cm-1": 94, "symmetry": "B3g", "relative_intensity": null, "raman_active": true, "kinetic_energy": "As 61%, Ca 35%"}, {"frequency_cm-1": 98, "symmetry": "B2u (∥ b)", "relative_intensity": 3, "raman_active": false, "kinetic_energy": "As 64%, Ca 25%"}, {"frequency_cm-1": 99, "symmetry": "B1g", "relative_intensity": null, "raman_active": true, "kinetic_energy": "As 63%, Ga 20%, Ca 17%"}, {"frequency_cm-1": 100, "symmetry": "B2g", "relative_intensity": null, "raman_active": true, "kinetic_energy": "As 61%, Ga 31%"}, {"frequency_cm-1": 101, "symmetry": "B3g", "relative_intensity": null, "raman_active": true, "kinetic_energy": "As 65%, Ca 23%"}, {"frequency_cm-1": 102, "symmetry": "B1u (∥ c)", "relative_intensity": 4, "raman_active": false, "kinetic_energy": "As 60%, Ca 36%"}, {"frequency_cm-1": 109, "symmetry": "B1g", "relative_intensity": null, "raman_active": true, "kinetic_energy": "As 57%, Ca 42%"}, {"frequency_cm-1": 112, "symmetry": "B3u (∥ a)", "relative_intensity": 0, "raman_active": false, "kinetic_energy": "As 56%, Ca 25%, Ga 19%"}, {"frequency_cm-1": 113, "symmetry": "Au", "relative_intensity": null, "raman_active": false, "kinetic_energy": "As 71%, Ca 19%"}, {"frequency_cm-1": 116, "symmetry": "Ag", "relative_intensity": null, "raman_active": true, "kinetic_energy": "Ca 41%, As 35%, Ga 24%"}, {"frequency_cm-1": 116, "symmetry": "B2u (∥ b)", "relative_intensity": 1, "raman_active": false, "kinetic_energy": "As 55%, Ca 34%"}, {"frequency_cm-1": 122, "symmetry": "B2g", "relative_intensity": null, "raman_active": true, "kinetic_energy": "As 67%, Ca 19%"}, {"frequency_cm-1": 123, "symmetry": "B2g", "relative_intensity": null, "raman_active": true, "kinetic_energy": "As 68%, Ca 29%"}, {"frequency_cm-1": 129, "symmetry": "B1u (∥ c)", "relative_intensity": 6, "raman_active": false, "kinetic_energy": "Ca 45%, As 45%"}, {"frequency_cm-1": 131, "symmetry": "B3u (∥ a)", "relative_intensity": 7, "raman_active": false, "kinetic_energy": "Ca 46%, As 36%, Ga 18%"}, {"frequency_cm-1": 133, "symmetry": "Ag", "relative_intensity": null, "raman_active": true, "kinetic_energy": "As 69%, Ca 19%"}, {"frequency_cm-1": 135, "symmetry": "B1u (∥ c)", "relative_intensity": 11, "raman_active": false, "kinetic_energy": "As 50%, Ca 36%"}, {"frequency_cm-1": 136, "symmetry": "Ag", "relative_intensity": null, "raman_active": true, "kinetic_energy": "Ca 73%, As 22%"}, {"frequency_cm-1": 138, "symmetry": "B3u (∥ a)", "relative_intensity": 0, "raman_active": false, "kinetic_energy": "Ca 47%, As 44%"}, {"frequency_cm-1": 144, "symmetry": "B2g", "relative_intensity": null, "raman_active": true, "kinetic_energy": "Ca 86%"}, {"frequency_cm-1": 144, "symmetry": "Au", "relative_intensity": null, "raman_active": false, "kinetic_energy": "Ca 85%"}, {"frequency_cm-1": 145, "symmetry": "B1u (∥ c)", "relative_intensity": 0, "raman_active": false, "kinetic_energy": "As 39%, Ca 32%, Ga 28%"}, {"frequency_cm-1": 146, "symmetry": "Ag", "relative_intensity": null, "raman_active": true, "kinetic_energy": "Ca 67%, As 31%"}, {"frequency_cm-1": 148, "symmetry": "B2g", "relative_intensity": null, "raman_active": true, "kinetic_energy": "Ca 65%, As 31%"}, {"frequency_cm-1": 151, "symmetry": "B2u (∥ b)", "relative_intensity": 0, "raman_active": false, "kinetic_energy": "Ca 81%, As 17%"}, {"frequency_cm-1": 151, "symmetry": "B3u (∥ a)", "relative_intensity": 3, "raman_active": false, "kinetic_energy": "Ca 68%, As 27%"}, {"frequency_cm-1": 157, "symmetry": "B1g", "relative_intensity": null, "raman_active": true, "kinetic_energy": "Ca 80%"}, {"frequency_cm-1": 158, "symmetry": "B3g", "relative_intensity": null, "raman_active": true, "kinetic_energy": "Ca 83%"}, {"frequency_cm-1": 162, "symmetry": "B1u (∥ c)", "relative_intensity": 49, "raman_active": false, "kinetic_energy": "Ca 46%, As 45%"}, {"frequency_cm-1": 163, "symmetry": "B2g", "relative_intensity": null, "raman_active": true, "kinetic_energy": "Ca 60%, As 23%, Ga 17%"}, {"frequency_cm-1": 168, "symmetry": "B3u (∥ a)", "relative_intensity": 2, "raman_active": false, "kinetic_energy": "As 60%, Ca 27%"}, {"frequency_cm-1": 168, "symmetry": "B2u (∥ b)", "relative_intensity": 0, "raman_active": false, "kinetic_energy": "As 44%, Ca 38%, Ga 17%"}, {"frequency_cm-1": 173, "symmetry": "B1g", "relative_intensity": null, "raman_active": true, "kinetic_energy": "Ca 54%, As 45%"}, {"frequency_cm-1": 174, "symmetry": "Ag", "relative_intensity": null, "raman_active": true, "kinetic_energy": "As 43%, Ca 34%, Ga 23%", "motion": "stretches Ga–As"}, {"frequency_cm-1": 176, "symmetry": "Au", "relative_intensity": null, "raman_active": false, "kinetic_energy": "As 48%, Ca 29%, Ga 23%", "motion": "stretches Ga–As"}, {"frequency_cm-1": 176, "symmetry": "B1u (∥ c)", "relative_intensity": 8, "raman_active": false, "kinetic_energy": "As 53%, Ca 39%"}, {"frequency_cm-1": 178, "symmetry": "B3g", "relative_intensity": null, "raman_active": true, "kinetic_energy": "As 47%, Ga 41%", "motion": "stretches Ga–As"}, {"frequency_cm-1": 178, "symmetry": "B2g", "relative_intensity": null, "raman_active": true, "kinetic_energy": "As 71%, Ca 28%"}, {"frequency_cm-1": 179, "symmetry": "B3u (∥ a)", "relative_intensity": 30, "raman_active": false, "kinetic_energy": "As 46%, Ca 46%"}, {"frequency_cm-1": 180, "symmetry": "Ag", "relative_intensity": null, "raman_active": true, "kinetic_energy": "As 64%, Ca 31%"}, {"frequency_cm-1": 182, "symmetry": "Au", "relative_intensity": null, "raman_active": false, "kinetic_energy": "As 44%, Ca 36%, Ga 19%"}, {"frequency_cm-1": 182, "symmetry": "B1g", "relative_intensity": null, "raman_active": true, "kinetic_energy": "Ga 48%, As 37%, Ca 15%", "motion": "stretches Ga–As"}, {"frequency_cm-1": 182, "symmetry": "B2u (∥ b)", "relative_intensity": 100, "raman_active": false, "kinetic_energy": "As 41%, Ga 35%, Ca 24%", "motion": "stretches Ga–As"}, {"frequency_cm-1": 184, "symmetry": "B3g", "relative_intensity": null, "raman_active": true, "kinetic_energy": "Ca 57%, As 42%"}, {"frequency_cm-1": 185, "symmetry": "B2g", "relative_intensity": null, "raman_active": true, "kinetic_energy": "Ca 65%, As 24%"}, {"frequency_cm-1": 187, "symmetry": "B1u (∥ c)", "relative_intensity": 29, "raman_active": false, "kinetic_energy": "As 60%, Ca 40%"}, {"frequency_cm-1": 189, "symmetry": "Ag", "relative_intensity": null, "raman_active": true, "kinetic_energy": "Ca 56%, As 38%"}, {"frequency_cm-1": 197, "symmetry": "B3u (∥ a)", "relative_intensity": 0, "raman_active": false, "kinetic_energy": "As 49%, Ca 41%"}, {"frequency_cm-1": 201, "symmetry": "Ag", "relative_intensity": null, "raman_active": true, "kinetic_energy": "Ca 52%, As 41%"}, {"frequency_cm-1": 201, "symmetry": "B3u (∥ a)", "relative_intensity": 57, "raman_active": false, "kinetic_energy": "Ca 46%, As 46%"}, {"frequency_cm-1": 207, "symmetry": "Ag", "relative_intensity": null, "raman_active": true, "kinetic_energy": "Ca 55%, As 39%"}, {"frequency_cm-1": 212, "symmetry": "B1u (∥ c)", "relative_intensity": 0, "raman_active": false, "kinetic_energy": "Ca 67%, As 22%"}, {"frequency_cm-1": 212, "symmetry": "B3u (∥ a)", "relative_intensity": 7, "raman_active": false, "kinetic_energy": "Ca 65%, As 22%"}, {"frequency_cm-1": 213, "symmetry": "B3g", "relative_intensity": null, "raman_active": true, "kinetic_energy": "Ca 65%, As 23%"}, {"frequency_cm-1": 213, "symmetry": "B2u (∥ b)", "relative_intensity": 27, "raman_active": false, "kinetic_energy": "Ca 69%, As 25%"}, {"frequency_cm-1": 214, "symmetry": "Au", "relative_intensity": null, "raman_active": false, "kinetic_energy": "Ca 67%, As 21%"}, {"frequency_cm-1": 215, "symmetry": "B1g", "relative_intensity": null, "raman_active": true, "kinetic_energy": "Ca 69%, As 25%"}, {"frequency_cm-1": 221, "symmetry": "B2g", "relative_intensity": null, "raman_active": true, "kinetic_energy": "Ca 62%, As 28%"}, {"frequency_cm-1": 225, "symmetry": "B2g", "relative_intensity": null, "raman_active": true, "kinetic_energy": "Ca 50%, As 39%"}, {"frequency_cm-1": 229, "symmetry": "B1u (∥ c)", "relative_intensity": 0, "raman_active": false, "kinetic_energy": "Ga 38%, Ca 32%, As 30%", "motion": "stretches Ga–As"}, {"frequency_cm-1": 234, "symmetry": "Ag", "relative_intensity": null, "raman_active": true, "kinetic_energy": "Ca 49%, Ga 34%, As 17%", "motion": "stretches Ga–As"}, {"frequency_cm-1": 236, "symmetry": "B3u (∥ a)", "relative_intensity": 2, "raman_active": false, "kinetic_energy": "Ga 39%, Ca 34%, As 27%", "motion": "stretches Ga–As"}, {"frequency_cm-1": 241, "symmetry": "B1u (∥ c)", "relative_intensity": 8, "raman_active": false, "kinetic_energy": "Ca 67%, As 21%"}, {"frequency_cm-1": 246, "symmetry": "B2g", "relative_intensity": null, "raman_active": true, "kinetic_energy": "Ga 37%, Ca 37%, As 26%", "motion": "stretches Ga–As"}, {"frequency_cm-1": 258, "symmetry": "B1u (∥ c)", "relative_intensity": 0, "raman_active": false, "kinetic_energy": "Ca 61%, As 23%, Ga 16%"}, {"frequency_cm-1": 258, "symmetry": "Ag", "relative_intensity": null, "raman_active": true, "kinetic_energy": "Ca 58%, Ga 23%, As 18%"}, {"frequency_cm-1": 263, "symmetry": "B3u (∥ a)", "relative_intensity": 2, "raman_active": false, "kinetic_energy": "Ca 69%, As 18%"}, {"frequency_cm-1": 264, "symmetry": "B2g", "relative_intensity": null, "raman_active": true, "kinetic_energy": "Ca 53%, As 31%, Ga 16%"}]}, "ground_state": {"method": "r²SCAN", "program": "dft", "energy_above_hull_meV_per_atom": 0, "magnetic_order": "none"}, "notes_on_the_results": {"notes": ["The Born charges, as means over directions and each element's atoms, are 2.33 for Ca, 2.13 for Ga and −3.04 for As. A line's dipole needn't follow from the mean Born charges, since their principal values run from 1.59 to 3.18 for Ca, from 1.64 to 2.77 for Ga and from −4.07 to −2.39 for As.", "The remaining notes are on the crystal's structure and ground state.", "At its size, the gap in r²SCAN is typically 20 to 40% too narrow, by our tests, and can be under half the real one."]}, "run_times": {"this_property": ["r²SCAN DFPT Γ-point phonons, permittivity and Born charges with their ground state (28 atoms, 81 k-points, 216-point k-mesh for the density and further k-points of its own for the field's response): 5.4 min on 16 vCPUs (AMD EPYC)."]}}